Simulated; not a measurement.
{"subject": "A step of wet etching: the Si–Si bond of Si(SiH₃)(OH)₂–SiH₃, attacked in water by HO₂⁻, as an oxidant, with 4 further water molecules", "context": "The cluster is a free molecule that stands for one site of silicon, with no lattice to hold it. The etchant is met in the SC-1 clean. Clusters and etchants are crossed systematically, so this needn't be a workable etch, and one step's rate isn't a film's etch rate.", "cluster_smiles": "O[Si:1](O)([SiH3])[SiH3:2]", "etchant_smiles": "[O-:3][OH:4]", "numbered_atoms": "1 is the centre, 2 leaves it, and 3 or an atom like it attacks, and parts from 4. Protons on N, O, S and halogens are free to move, so the names are of the starting forms.", "total_charge": -1, "method": {"search": "A learned potential (OrbMol-v2), with a correction for the solvent that we fitted to DFT, searched at random for the complexes, intermediates and saddles, with protons passing directly or by way of the other molecules. It kept only paths on which the named etchant breaks the named bond, though a water may bind the centre too, and which leave the cluster's other bonds whole. So an attack by another of the molecules, on another bond or on a capping group may be faster. Most of that search ran on a quicker network that we taught to copy the potential, which then refined the lowest. All structures are closed shells, so no path by way of radicals, or of the solid's own electrons and holes, was searched.", "structures_and_vibrations": "B3LYP-D4 in PySCF, in a C-PCM continuum of water with SMD's radii (but at least 2 Å for metals), then converged the lowest candidates, followed each saddle downhill to both its ends by relaxations in short steps, and gave the vibrations, by differences of its forces. Its basis is def2-SVP on H to F, and def2-TZVP on heavier atoms without the main groups' f functions, with diffuse functions on N, chalcogens and halogens. Every structure, vibration and energy here is from DFT or beyond. ", "energies": "Final energies are single points by PySCF, in the def2-TZVPD basis with density fitting, in SMD's continuum of water at 25 °C, with SMD18's radii for Br and I and at least 2 Å for each metal. Elements past Kr have def2's scalar-relativistic core potentials, and there is no other relativity, no spin–orbit coupling and no counterpoise correction. The second continuum is C-PCM, with 1.2 times the van der Waals radii (1.32 Å for H, and at least 2.4 Å for metals) and no surface tensions. The values in a vacuum are on the same structures. There most ions with two or more negative charges don't bind their last electrons, which only the basis holds in. CCSD(T) is a composite estimate of its basis limit in a vacuum, with ωB97M-V's solvation energy added: Hartree–Fock in quadruple zeta, MP2's correlation extrapolated from triple and quadruple zeta (both by PySCF), and Psi4's DLPNO-CCSD(T) less its local MP2 in triple zeta, with its normal cut-offs, but for a tight one on pairs and looser ones on triples. The bases are jun-cc-pV(n+d)Z for H, B to F and Al to Cl, cc-pwCVnZ for the d block, and aug-cc-pwCVnZ less its highest diffuse shell for the heavier p block, with core potentials from Cu on. The d block's outer cores and the heavier p block's d shells are correlated, and other cores are frozen. On 14 small reactions of ours, the local approximation was 0.014 eV (0.6% of their mean size) from canonical CCSD(T) on average, and at most 0.04 eV (3%), and bound every complex a little too weakly.", "charges_and_bond_orders": "Charges, Wiberg's bond orders (both in intrinsic atomic orbitals) and frontier levels are ωB97M-V's in SMD. Atoms are numbered by their lines in that point's own structure, and angles are in degrees.", "free_energies": "A free energy adds to each method's energy the zero-point and thermal terms of a rigid rotor and harmonic oscillator, with Grimme's free-rotor entropy for soft modes, at 1 mol/L. Each state is the lowest arrangement that was found for it, with no symmetry number or entropy of conformers, so values are for one bond. Changes of conformer and of hydrogen bonds, the moves of protons away from an intermediate's centre or within the reactants' and products' complexes, and a metal's uptake of water are all taken to be fast.", "barriers_and_rates": "The barrier is the largest rise in free energy along the path, from the separate reactants, their complex, or any intermediate that is reached before that rise's top. B3LYP-D4, with estimated thermal terms, judges which minima off the path are so reached. But where such a minimum seemed deep enough to raise the barrier, and its way in lay within about 30 kJ/mol of that top, ωB97M-V at 25 °C settles it for all methods. Every method's barrier is along the path that is lowest by ωB97M-V, which needn't be its own lowest. Rates are Eyring's, with no tunnelling or recrossing. The continuum is that of pure water at 25 °C at every temperature, which is a rough stand-in for a hot or concentrated bath, and its own entropy is counted in the energy. Bringing molecules together costs a gas's entropy here, so a barrier from the separate reactants probably grows too fast with temperature, by roughly 15 kJ/mol in 100 K, and these rates give no reliable activation energy."}, "known_errors": "These calculations missed their check against measurements, in every method. On 31 measured rates of molecules in water, ωB97M-V's barriers are 13 kJ/mol (17%) off on average, which is over a hundredfold in rate. It orders 49 of 53 clearly different pairs of molecules' rates rightly, but its differences are about as far off as the measured ones are large. Against 19 etch rates of Si, Ge and their compounds, each taken as one site's barrier, it's 27 kJ/mol (30%) off, and orders only 16 of 21 clear pairs rightly, so it doesn't predict selectivities. Its 22 activation energies are 30 kJ/mol (51%) too low on average. No molecule tested an oxidation, fluoride's attack on Si, or any bond of Si or Ge but Si–O, and nothing tested HfO₂, ZrO₂, a low-k film or any III–V compound but AlN. For Si–Si and Si–H bonds, ωB97M-V's barriers are 4 kJ/mol (5%) off on average against five etch rates of silicon, in baths with no oxidant. In our oxidations by peroxides, ωB97M-V is on average 14 kJ/mol (about 12% of the barrier) above CCSD(T) at 100 highest saddles whose O–O is over 1.7 Å, by up to 49, but on average level with it at 292 shorter ones. So a barrier with a long O–O is probably too high, and its choice between two mechanisms with unlike O–O lengths is unreliable. The products' complex is the lowest oxidised form that was found, which may lie further steps beyond the last saddle. In our own tests, three new searches in place of the one, with an earlier and less thorough way of following them up, moved 102 barriers by 4 kJ/mol (6%) on average, 13 of them by over 10, and by at most 26. Converging and vibrating the structures again in a triple-zeta basis on every atom moved 21 smaller cases' barriers by 1.2 kJ/mol (1.4%) on average, and by at most 4. The forces leave out the grid's response. Adding it, on a finer grid, moved 34 structures' free energies by 0.3 kJ/mol on average (0.4% of a typical barrier), and by at most 3.", "separate_reactants": {"about": "The zero of every level is the cluster alone at 1 mol/L, and the etchant together with its waters at 1 mol/L, each in the continuum. The etchant's waters are arranged as in a further search, for forms with fewer hydrogen bonds, whose softer vibrations lower the free energy. ", "cluster": {"centre": "Si2", "centre's_charge": 1.08, "centre's_neighbours": [{"atoms": "Si2–Si5", "group": "SiH₃, which leaves", "length_ang": 2.353, "bond_order": 0.93, "charge": 0.33}, {"atoms": "Si2–O1", "group": "OH", "length_ang": 1.664, "bond_order": 0.75, "charge": -0.91, "hydrogen_bonds_accepted": 0, "angle_from_the_leaving_atom": 111}, {"atoms": "Si2–O3", "group": "OH", "length_ang": 1.664, "bond_order": 0.75, "charge": -0.91, "hydrogen_bonds_accepted": 0, "angle_from_the_leaving_atom": 104}, {"atoms": "Si2–Si4", "group": "SiH₃", "length_ang": 2.353, "bond_order": 0.93, "charge": 0.33, "angle_from_the_leaving_atom": 115}], "highest_filled_eV": -9.265, "lowest_empty_eV": 0.773}, "etchant_with_its_waters": {"molecules": "HO₂⁻ + 4 H₂O", "highest_filled_eV": -9.033, "imaginary_modes_counted_as_real_per_cm": ["29i"]}}, "mechanism": "oxidation in several steps", "lowest_path_found": [{"point": "the reactants' complex", "molecules": "Si₃H₇O₂⁻ + H₂O₂ + 4 H₂O", "free_energy_at_25_C_kJ_per_mol": {"ωB97M-V": 3.2, "PBE0-D3(BJ)": -7.4, "r²SCAN-D4": -7.5, "LC-ωPBE-D3(BJ)": 3.9, "ωB97M-V in C-PCM": -6.9}, "energy_without_thermal_terms_by_ωB97M-V_kJ_per_mol": -74.1, "centre": "Si2", "centre's_charge": 1.09, "centre's_neighbours": [{"atoms": "Si2–Si5", "group": "SiH₃, which leaves", "length_ang": 2.364, "bond_order": 0.91, "charge": 0.29}, {"atoms": "Si2–O1", "group": "O", "length_ang": 1.612, "bond_order": 0.9, "charge": -1.02, "hydrogen_bonds_accepted": 3, "angle_from_the_leaving_atom": 112}, {"atoms": "Si2–O3", "group": "OH", "length_ang": 1.672, "bond_order": 0.73, "charge": -0.94, "hydrogen_bonds_accepted": 0, "angle_from_the_leaving_atom": 104}, {"atoms": "Si2–Si4", "group": "SiH₃", "length_ang": 2.372, "bond_order": 0.89, "charge": 0.26, "angle_from_the_leaving_atom": 109}]}, {"point": "saddle 1", "what": "Between the two ends of its descents, Si2–O6 forms.", "unstable_mode_per_cm": "64i", "that_mode_mostly_changes": ["Si2–O6"], "free_energy_at_25_C_kJ_per_mol": {"ωB97M-V": 31.4, "PBE0-D3(BJ)": 34.6, "r²SCAN-D4": 27.4, "LC-ωPBE-D3(BJ)": 41.5, "ωB97M-V in C-PCM": 21.7}, "energy_without_thermal_terms_by_ωB97M-V_kJ_per_mol": -55.1, "centre": "Si2", "centre's_charge": 1.1, "centre's_neighbours": [{"atoms": "Si2–Si5", "group": "SiH₃, which leaves", "length_ang": 2.346, "bond_order": 0.91, "charge": 0.31}, {"atoms": "Si2–O1", "group": "OH", "length_ang": 1.714, "bond_order": 0.65, "charge": -0.94, "hydrogen_bonds_accepted": 0, "angle_from_the_leaving_atom": 97}, {"atoms": "Si2–O3", "group": "OH", "length_ang": 1.674, "bond_order": 0.72, "charge": -0.94, "hydrogen_bonds_accepted": 0, "angle_from_the_leaving_atom": 120}, {"atoms": "Si2–Si4", "group": "SiH₃", "length_ang": 2.348, "bond_order": 0.91, "charge": 0.29, "angle_from_the_leaving_atom": 118}, {"atoms": "Si2–O6", "group": "O(O)", "length_ang": 2.31, "bond_order": 0.22, "charge": -0.55, "hydrogen_bonds_accepted": 2, "angle_from_the_leaving_atom": 77}]}, {"point": "intermediate 1", "what": "an adduct", "molecules": "Si₃H₉O₄⁻ + 4 H₂O", "free_energy_at_25_C_kJ_per_mol": {"ωB97M-V": 19.9, "PBE0-D3(BJ)": 18.3, "r²SCAN-D4": 5.2, "LC-ωPBE-D3(BJ)": 37.4, "ωB97M-V in C-PCM": 6.9}, "energy_without_thermal_terms_by_ωB97M-V_kJ_per_mol": -69.3, "centre": "Si2", "centre's_charge": 1.18, "centre's_neighbours": [{"atoms": "Si2–Si5", "group": "SiH₃, which leaves", "length_ang": 2.441, "bond_order": 0.76, "charge": 0.23}, {"atoms": "Si2–O1", "group": "OH", "length_ang": 1.757, "bond_order": 0.56, "charge": -0.9, "hydrogen_bonds_accepted": 1, "angle_from_the_leaving_atom": 164}, {"atoms": "Si2–O3", "group": "OH", "length_ang": 1.727, "bond_order": 0.63, "charge": -0.9, "hydrogen_bonds_accepted": 1, "angle_from_the_leaving_atom": 88}, {"atoms": "Si2–Si4", "group": "SiH₃", "length_ang": 2.366, "bond_order": 0.87, "charge": 0.25, "angle_from_the_leaving_atom": 99}, {"atoms": "Si2–O6", "group": "O(O)", "length_ang": 1.756, "bond_order": 0.61, "charge": -0.57, "hydrogen_bonds_accepted": 0, "angle_from_the_leaving_atom": 77}]}, {"point": "saddle 2", "what": "Between the two ends of its descents, Si5–O6 forms, Si2–Si5 breaks, O6–O7 breaks and H13 moves from O3 to O7.", "unstable_mode_per_cm": "411i", "that_mode_mostly_changes": ["O6–O7", "Si5–O6"], "free_energy_at_25_C_kJ_per_mol": {"ωB97M-V": 31.4, "PBE0-D3(BJ)": 21.8, "r²SCAN-D4": -6.5, "LC-ωPBE-D3(BJ)": 59.3, "ωB97M-V in C-PCM": 20.2}, "energy_without_thermal_terms_by_ωB97M-V_kJ_per_mol": -54.5, "centre": "Si2", "centre's_charge": 1.24, "centre's_neighbours": [{"atoms": "Si2–Si5", "group": "SiH₃, which leaves", "length_ang": 2.49, "bond_order": 0.64, "charge": 0.26}, {"atoms": "Si2–O1", "group": "OH", "length_ang": 1.715, "bond_order": 0.63, "charge": -0.89, "hydrogen_bonds_accepted": 1, "angle_from_the_leaving_atom": 90}, {"atoms": "Si2–O3", "group": "OH", "length_ang": 1.733, "bond_order": 0.59, "charge": -0.92, "hydrogen_bonds_accepted": 1, "angle_from_the_leaving_atom": 162}, {"atoms": "Si2–Si4", "group": "SiH₃", "length_ang": 2.361, "bond_order": 0.86, "charge": 0.26, "angle_from_the_leaving_atom": 96}, {"atoms": "Si2–O6", "group": "O(O)", "length_ang": 1.715, "bond_order": 0.66, "charge": -0.59, "hydrogen_bonds_accepted": 0, "angle_from_the_leaving_atom": 70}], "other_changing_bonds": [{"atoms": "Si5–O6", "length_ang": 2.49, "bond_order": 0.16}, {"atoms": "O6–O7", "length_ang": 1.624, "bond_order": 0.8}]}, {"point": "the products' complex", "molecules": "Si₃H₇O₃⁻ + 5 H₂O", "free_energy_at_25_C_kJ_per_mol": {"ωB97M-V": -544.9, "PBE0-D3(BJ)": -525.8, "r²SCAN-D4": -539.3, "LC-ωPBE-D3(BJ)": -532.7, "ωB97M-V in C-PCM": -555.6}, "energy_without_thermal_terms_by_ωB97M-V_kJ_per_mol": -623.4, "centre": "Si2", "centre's_charge": 1.5, "centre's_neighbours": [{"atoms": "Si2–Si5", "group": "SiH₃(O), which leaves", "length_ang": 3.134, "bond_order": 0, "charge": 1.03}, {"atoms": "Si2–O1", "group": "O", "length_ang": 1.599, "bond_order": 0.92, "charge": -1.03, "hydrogen_bonds_accepted": 3}, {"atoms": "Si2–O3", "group": "OH", "length_ang": 1.667, "bond_order": 0.7, "charge": -0.91, "hydrogen_bonds_accepted": 1}, {"atoms": "Si2–Si4", "group": "SiH₃", "length_ang": 2.346, "bond_order": 0.88, "charge": 0.27}, {"atoms": "Si2–O6", "group": "O(Si)", "length_ang": 1.656, "bond_order": 0.69, "charge": -1.01, "hydrogen_bonds_accepted": 0}]}], "barrier": {"at_25_C_kJ_per_mol": {"ωB97M-V": 31.4, "PBE0-D3(BJ)": 42.0, "r²SCAN-D4": 34.9, "LC-ωPBE-D3(BJ)": 59.3, "ωB97M-V in C-PCM": 28.6}, "range_over_the_methods_kJ_per_mol": 30.7, "that_range_as_percent_of_ωB97M-V's_barrier": 98, "by_ωB97M-V_it_runs": "from the separate reactants to saddle 1", "its_parts_by_ωB97M-V_kJ_per_mol": {"energy_in_a_vacuum": -132.8, "the_continuum": 77.7, "zero_point_energy": 20.6, "thermal_enthalpy": -8.8, "minus_T_times_entropy": 74.7}, "the_same_rise_by_the_structures'_B3LYP-D4_kJ_per_mol": 41.5}, "rates": [{"celsius": 25, "barrier_by_ωB97M-V_kJ_per_mol": 31.4, "log10_of_the_rate_per_second_with_1_mol_per_L_of_etchant": {"ωB97M-V": 7.3, "PBE0-D3(BJ)": 5.4, "r²SCAN-D4": 6.7, "LC-ωPBE-D3(BJ)": 2.4, "ωB97M-V in C-PCM": 7.8}, "log10_of_the_dilute_rate_constant_from_the_separate_reactants_by_ωB97M-V_L_per_mol_s": 7.3}, {"celsius": 80, "barrier_by_ωB97M-V_kJ_per_mol": 44.5, "log10_of_the_rate_per_second_with_1_mol_per_L_of_etchant": {"ωB97M-V": 6.3, "PBE0-D3(BJ)": 5.9, "r²SCAN-D4": 6.9, "LC-ωPBE-D3(BJ)": 2.2, "ωB97M-V in C-PCM": 7.8}}], "net_reaction": {"about": "That bond's reaction with the neutral reagent, between separate molecules in the continuum with no explicit water, each at 1 mol/L but for water, which is pure. The path's own products may differ from these, as by taking up water. Against eight measured equilibria, ωB97M-V's net reactions are 28 kJ/mol (109%) too favourable for the four in which HF replaces a borate's OH, and 6 (47%) off on average for the rest.", "smiles": "OO + O[Si](O)([SiH3])[SiH3] >> O + O[Si](O)([SiH3])O[SiH3]", "free_energy_at_25_C_kJ_per_mol": {"ωB97M-V": -546.1, "PBE0-D3(BJ)": -519.1, "r²SCAN-D4": -534.9, "LC-ωPBE-D3(BJ)": -534.3, "CCSD(T)": -556.0, "ωB97M-V in C-PCM": -548.6}, "energy_without_thermal_terms_by_ωB97M-V_kJ_per_mol": -561.4}, "other_saddles_or_held_points": {"about": "These are the structures' own B3LYP-D4 energies, with no thermal terms, above the reactants' complex. None is on the paths above.", "list": [{"between": ["the reactants' complex", "an intermediate with the bond whole"], "is_a_saddle": true, "energy_kJ_per_mol": 44.4, "changing_bonds_ang": ["Si–O 2.18"]}, {"between": ["intermediate 1", "an intermediate with the bond whole"], "is_a_saddle": true, "energy_kJ_per_mol": 66.9, "changing_bonds_ang": ["Si–O 2.71", "Si–O 2.48"]}]}, "starts_in_the_search": 8935, "series": ["Si–SiH₃, with OH or SiH₃ on the centre, in which what changes is the number of SiH₃ groups on the centre", "Si(SiH₃)–SiH₃, with H or OH on the centre, in which what changes is the number of OH groups on the centre", "Si(SiH₃)–SiH₃, with OH or F on the centre, in which what changes is the number of F groups on the centre", "M(OH)₂ with two M′H₃ groups, one of which leaves, in which what changes is the elements M and M′", "Si(SiH₃)(OH)₂–SiH₃ with each etchant"], "structures_ang": {"the separate cluster": ["O -1.272 -1.494 0.429", "Si -0.250 -0.180 0.429", "O -0.117 0.490 1.946", "Si -1.259 1.321 -1.077", "Si 1.951 -0.820 -0.104", "H -1.014 -2.288 0.924", "H -0.899 0.903 2.347", "H -2.605 1.724 -0.587", "H -0.422 2.542 -1.217", "H -1.409 0.693 -2.417", "H 2.867 0.349 -0.034", "H 1.998 -1.378 -1.482", "H 2.433 -1.861 0.844"], "the reactants' complex": ["O -0.873 0.039 0.561", "Si -0.478 -0.749 -0.788", "O 0.886 -1.699 -0.609", "Si -0.080 0.772 -2.564", "Si -2.151 -2.287 -1.440", "O 3.102 -0.400 1.865", "O 2.999 -0.279 0.432", "O -3.241 -0.420 1.680", "O 0.571 -0.529 2.686", "O 2.499 2.312 0.161", "O -0.103 2.522 0.843", "H 2.145 -0.478 2.161", "H 1.675 -1.230 -0.240", "H 1.212 1.502 -2.420", "H -0.033 0.070 -3.881", "H -1.155 1.802 -2.666", "H -1.748 -3.076 -2.639", "H -3.419 -1.585 -1.787", "H -2.466 -3.261 -0.355", "H 2.824 0.703 0.300", "H -2.346 -0.258 1.262", "H -3.185 -1.318 2.037", "H 0.341 -1.430 2.959", "H -0.006 -0.343 1.881", "H 1.534 2.433 0.381", "H 2.568 2.537 -0.780", "H -0.628 3.073 0.244", "H -0.447 1.580 0.716"], "saddle 1": ["O -2.155 -0.881 3.256", "Si -1.414 -0.496 1.758", "O -2.786 -0.442 0.800", "Si -0.444 1.608 2.138", "Si 0.015 -2.353 1.652", "O -0.346 -0.233 -0.272", "O -1.290 0.289 -1.259", "O 0.669 -1.943 -2.047", "O 2.703 -0.381 -2.976", "O 1.866 1.226 -0.816", "O -0.179 2.777 -1.753", "H -2.839 -0.265 3.559", "H -2.561 -0.119 -0.102", "H -0.854 2.207 3.445", "H -0.803 2.602 1.090", "H 1.043 1.518 2.173", "H -0.488 -3.358 0.672", "H 0.158 -3.063 2.958", "H 1.389 -1.974 1.222", "H -0.996 1.225 -1.394", "H 0.996 -2.744 -1.613", "H 0.301 -1.367 -1.313", "H 2.430 -0.023 -3.834", "H 1.974 -1.000 -2.713", "H 2.250 0.758 -1.589", "H 1.105 0.644 -0.540", "H 0.672 2.375 -1.442", "H -0.418 3.413 -1.062"], "intermediate 1": ["O 1.172 0.662 -1.269", "Si 0.251 1.206 0.124", "O 1.450 0.538 1.172", "Si 0.576 3.526 -0.208", "Si -1.258 1.306 2.040", "O -1.270 0.653 -0.556", "O -1.361 0.403 -2.029", "O -1.675 -2.636 0.869", "O 1.614 -2.008 -1.358", "O 0.995 -2.230 1.360", "O -1.126 -2.291 -1.845", "H 0.608 0.701 -2.062", "H 2.307 0.395 0.736", "H -0.062 4.006 -1.473", "H 2.019 3.901 -0.311", "H 0.006 4.374 0.883", "H -2.444 2.201 1.846", "H -1.840 0.000 2.498", "H -0.582 1.856 3.261", "H -1.325 -0.595 -2.039", "H -2.150 -1.870 1.226", "H -0.730 -2.482 1.126", "H 2.405 -2.235 -1.867", "H 1.561 -1.013 -1.348", "H 1.302 -2.345 0.434", "H 1.112 -1.264 1.495", "H -1.413 -2.439 -0.913", "H -0.145 -2.322 -1.791"], "saddle 2": ["O 1.469 0.313 1.048", "Si 0.438 1.203 0.005", "O 1.312 0.719 -1.412", "Si 0.972 3.502 0.009", "Si -1.267 1.318 1.815", "O -1.112 0.811 -0.618", "O -1.244 0.620 -2.225", "O -1.894 -2.542 0.574", "O 1.558 -2.068 -1.487", "O 0.759 -2.322 1.264", "O -1.186 -2.142 -2.100", "H 2.343 0.132 0.664", "H 0.708 0.771 -2.178", "H 0.270 4.219 -1.097", "H 2.431 3.761 -0.180", "H 0.580 4.196 1.270", "H -2.263 2.417 1.630", "H -2.073 0.089 2.104", "H -0.599 1.637 3.122", "H -1.286 -0.371 -2.238", "H -2.330 -1.754 0.933", "H -0.965 -2.478 0.903", "H 1.563 -1.082 -1.464", "H 1.417 -2.322 -0.552", "H 1.136 -2.761 2.041", "H 1.002 -1.367 1.343", "H -1.530 -2.299 -1.190", "H -0.209 -2.199 -1.984"], "the products' complex": ["O 0.285 0.448 0.679", "Si -0.755 -0.371 -0.216", "O -0.641 -0.002 -1.837", "Si -2.963 -0.035 0.504", "Si 0.555 -3.154 0.392", "O -0.458 -2.000 -0.192", "O 2.059 -0.589 -2.587", "O -0.768 2.696 -2.211", "O 0.330 3.056 0.263", "O 2.841 0.094 0.031", "O 0.446 -0.094 3.285", "H -1.681 3.020 -2.221", "H -0.260 3.473 0.909", "H -3.133 -0.414 1.935", "H -3.345 1.401 0.380", "H -3.953 -0.823 -0.283", "H 1.108 -2.749 1.709", "H 1.676 -3.382 -0.552", "H -0.214 -4.412 0.549", "H 0.708 -1.025 3.323", "H -0.411 2.951 -1.320", "H 0.309 2.074 0.483", "H 2.452 -0.388 -1.708", "H 1.106 -0.411 -2.448", "H 1.889 0.223 0.320", "H 3.164 -0.654 0.555", "H 0.378 0.102 2.307", "H -0.722 0.965 -2.049"]}, "run_times": ["search by a learned potential (OrbMol-v2) plus a model of solvation (28 atoms): 732 s on 32 vCPUs (Intel Xeon).", "convergence of saddles, with the descents to their ends, by B3LYP-D4 in C-PCM water, in PySCF, 5 runs (28 atoms): 719 to 984 s each on 8 vCPUs (AMD EPYC, Intel Xeon).", "relaxation of the lowest candidates by B3LYP-D4 in C-PCM water, in PySCF, 3 runs (28 atoms): 402 to 654 s each on 8 vCPUs (AMD EPYC).", "vibrations by B3LYP-D4 in C-PCM water, in PySCF, 5 runs (28 atoms): 451 to 784 s each on 32 vCPUs (AMD EPYC).", "def2-TZVPD single points in PySCF, in four functionals in SMD water, and in ωB97M-V also in C-PCM and a vacuum, 13 runs (3 to 28 atoms): 18 to 1,594 s each on 4 vCPUs (AMD EPYC, Intel Xeon).", "search by a learned potential (OrbMol-v2) plus a model of solvation, 3 runs (13 to 15 atoms): 25 to 593 s each on 16 vCPUs (AMD EPYC).", "relaxation of the lowest candidates by B3LYP-D4 in C-PCM water, in PySCF, 5 runs (3 to 15 atoms): 17 to 150 s each on 4 vCPUs (AMD EPYC).", "vibrations by B3LYP-D4 in C-PCM water, in PySCF, 4 runs (3 to 15 atoms): 7 to 368 s each on 4 vCPUs (AMD EPYC).", "search by a learned potential (OrbMol-v2) plus a model of solvation, 2 runs (3 to 4 atoms): 10 to 60 s each on 4 vCPUs (AMD EPYC).", "vibrations by B3LYP-D4 in C-PCM water, in PySCF (14 atoms): 86 s on 16 vCPUs (AMD EPYC)."]}